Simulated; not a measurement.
{"formula": "InAl5", "space_group": "C2/m", "property": "orbital make-up of the electronic states", "method": {"name": "r²SCAN, with Löwdin's projections of the states", "program": "our DFT code", "known_error": "In our tests on 61 crystals, our DFT code and VASP agreed within 0.05 eV on a centre and 1 point on a share nine times in ten, but another choice of orbitals often changes a share by 10 to 60% of itself, and typically moves a centre by 0.1 eV, or by 0.3 for an early metal's d and 0.7 for a metal's p."}, "notes": ["Our DFT code projects the states on free atoms' orbitals, made orthogonal by Löwdin's method, and our own script averages over energy, so counts and shares are approximate.", "A shell's centre is the mean energy of the middle 80% of its filled states, over all its element's atoms, and its marks are the means around their 10% and 90% points. Its count includes its share of the bonds, so a formally empty shell has one too.", "Energies are from the Fermi level, and states are counted down to −17 eV. A shell may have gaps between its marks, so its centre is a mean and needn't be a level. Weight in a distant band can pull a mark far out, and the centre too.", "Densities of states are of both spins, and are converged to about 5%, except beside narrow peaks and in dips. Those at the Fermi level are averaged over about 0.1 eV, so beside a steep edge they take in its tail.", "The rest of the states lies in shells that aren't named, such as most elements' outer s, or in no orbital, as between the atoms.", "These states are calculated without spin–orbit coupling, which would split In 5p."], "values": {"filled_shells": {"In 5s": {"electrons_per_atom": 1.1, "centre_eV": -5.34, "lower_mark_eV": -10.0, "upper_mark_eV": -1.0}, "In 5p": {"electrons_per_atom": 2.0, "centre_eV": -4.4, "lower_mark_eV": -8.9, "upper_mark_eV": -0.8}, "Al 3p": {"electrons_per_atom": 2.0, "centre_eV": -4.4, "lower_mark_eV": -9.0, "upper_mark_eV": -0.8}}, "states_at_the_fermi_level_per_eV_per_atom": 0.38, "mean_states_per_eV_per_atom_in_ranges_from_the_fermi_level": {"−1.5 to 0 eV": 0.37, "−0.3 to 0 eV": 0.38, "0 to 0.3 eV": 0.39, "0 to 1.5 eV": 0.4}, "shares_at_the_fermi_level_percent": {"Al 3p": 53, "In 5p": 10, "In 5s": 4, "the rest": 32}, "states_at_the_fermi_level_per_eV_per_atom_of_its_element": {"In 5s": 0.1, "In 5p": 0.24, "Al 3p": 0.24}}, "structure": {"cell": {"a": 9.448, "b": 2.909, "c": 8.383, "beta": 112.95}, "sites": [["In", "2a", 0, 0, 0], ["Al", "2c", 0, 0, 0.5], ["Al", "4i", 0.3293, 0, 0.6512], ["Al", "4i", 0.3365, 0, 0.1898]], "relaxed_in": "r²SCAN", "starting_structure": "a calculated one from the Alexandria database"}, "ground_state": {"method": "r²SCAN", "program": "our DFT code", "energy_above_hull_meV_per_atom": 115, "magnetic_order": "none"}, "notes_on_the_results": {"notes": ["Within 1.5 eV of the Fermi level the density of states, per eV and atom and averaged over about 0.1 eV, is highest (0.42) at +1.35 eV. Within 1.5 eV of the Fermi level it is lowest (0.33) at −1.45 eV."]}, "run_times": {"this_property": ["Our DFT code, r²SCAN single point with density of states (6 atoms, 13×13×13 k-mesh, 24×24×24 k-mesh for the density of states): 1.7 min on 16 vCPUs (Intel Xeon)."]}}